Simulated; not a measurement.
{"series": "Al0.67Sc0.33N with 3n Mg on cation sites and n anion vacancies, in a cell of 48 formula units, stress-free", "what_changes": "the number n", "about": "These values are gathered from the members' own records, and the series may have further members that aren't given here. A pair of members is compared in the methods that have both. The methods disagree on it if two put it in opposite orders, each by more than any stated margin, and it's otherwise too close to tell if one is within that margin. Signs are counted likewise. A percentage is null where the mean size is within the margin. Agreement between methods doesn't show that they're right.", "quantities": [{"quantity": "the rock salt phase's energy over the wurtzite phase's, in meV per formula unit", "methods_and_checks": ["DFT, from structures that the learned potential PET-MAD proposed. Each semilocal functional has its own relaxations, and any other method is a single point on those of r²SCAN+rVV10. Rock salt's cations are always quasi-random. The nearest checks against measurements follow, for r²SCAN+rVV10. The dopant's share past which rock salt is lower than wurtzite, against where it first appears in films: 33% off on 4 values (mark 25%). This missed our marks. It's 49% against 35 to 40% in AlScN, 37% against 58% in ZnMgO, and 19% against 30% in AlCrN."], "members": [{"member": "n = 0 (Al32Sc16N48)", "r²SCAN+rVV10": 101.9, "r²SCAN": 147.4, "PBEsol": 26.4, "LDA": 3.3, "HSE06": 109.0}, {"member": "n = 1 (Al29Sc16Mg3N47)", "r²SCAN+rVV10": 56.2, "r²SCAN": 100.0, "PBEsol": -8.7, "LDA": -33.0, "HSE06": 68.4}, {"member": "n = 2 (Al26Sc16Mg6N46)", "r²SCAN+rVV10": 3.4, "r²SCAN": 43.6, "PBEsol": -48.8, "LDA": -71.5, "HSE06": 17.8}, {"member": "n = 3 (Al23Sc16Mg9N45)", "note": "The wurtzite phase isn't kept in PBEsol and LDA.", "r²SCAN+rVV10": -64.9, "r²SCAN": -24.6, "HSE06": -41.9}], "agreement": {"margin": 2.0, "all methods": {"on_each_member's_sign": {"agree": 2, "disagree": 2}, "on_each_pair's_order": {"agree": 6, "disagree": 0}}, "r²SCAN against r²SCAN+rVV10": {"on_each_member's_sign": {"agree": 4, "disagree": 0}, "on_each_pair's_order": {"agree": 6, "disagree": 0}, "mean_difference": 42.5, "mean_absolute_difference_as_percent_of_the_mean_size": 75.0, "mean_absolute_difference_in_changes_between_members_as_percent_of_their_mean_size": 3.5}, "HSE06 against r²SCAN+rVV10": {"on_each_member's_sign": {"agree": 4, "disagree": 0}, "on_each_pair's_order": {"agree": 6, "disagree": 0}, "mean_difference": 14.2, "mean_absolute_difference_as_percent_of_the_mean_size": 25.0, "mean_absolute_difference_in_changes_between_members_as_percent_of_their_mean_size": 9.0}, "PBEsol against r²SCAN+rVV10": {"on_each_member's_sign": {"agree": 1, "disagree": 2}, "on_each_pair's_order": {"agree": 3, "disagree": 0}, "mean_difference": -64.2, "mean_absolute_difference_as_percent_of_the_mean_size": 119.3, "mean_absolute_difference_in_changes_between_members_as_percent_of_their_mean_size": 23.7}, "LDA against r²SCAN+rVV10": {"on_each_member's_sign": {"agree": 1, "disagree": 2}, "on_each_pair's_order": {"agree": 3, "disagree": 0}, "mean_difference": -87.6, "mean_absolute_difference_as_percent_of_the_mean_size": 162.7, "mean_absolute_difference_in_changes_between_members_as_percent_of_their_mean_size": 24.1}}}, {"quantity": "the wurtzite phase's gap, in eV", "methods_and_checks": ["DFT, from structures that the learned potential PET-MAD proposed. Each semilocal functional has its own relaxations, and any other method is a single point on those of r²SCAN+rVV10. The gap counts a defect's level. The nearest checks against measurements follow. The HSE06 gap, against AlScN, AlBN, AlYN and ZnMgO films: 12% off on 13 values (mark 10%); the changes are 39% off; 7 of 8 go the right way. This missed our marks."], "members": [{"member": "n = 0 (Al32Sc16N48)", "r²SCAN+rVV10": 3.7, "r²SCAN": 3.75, "PBEsol": 3.19, "LDA": 3.14, "HSE06": 4.58}, {"member": "n = 1 (Al29Sc16Mg3N47)", "r²SCAN+rVV10": 1.85, "r²SCAN": 1.92, "PBEsol": 1.5, "LDA": 1.5, "HSE06": 2.49}, {"member": "n = 2 (Al26Sc16Mg6N46)", "r²SCAN+rVV10": 1.63, "r²SCAN": 1.75, "PBEsol": 1.28, "LDA": 1.27, "HSE06": 2.31}, {"member": "n = 3 (Al23Sc16Mg9N45)", "note": "The wurtzite phase isn't kept in PBEsol and LDA.", "r²SCAN+rVV10": 1.56, "r²SCAN": 1.76, "HSE06": 2.21}], "agreement": {"margin": 0.03, "all methods": {"on_each_member's_sign": {"agree": 4, "disagree": 0}, "on_each_pair's_order": {"agree": 5, "disagree": 0, "too_close_to_tell": 1}}, "r²SCAN against r²SCAN+rVV10": {"on_each_member's_sign": {"agree": 4, "disagree": 0}, "on_each_pair's_order": {"agree": 5, "disagree": 0, "too_close_to_tell": 1}, "mean_difference": 0.11, "mean_absolute_difference_as_percent_of_the_mean_size": 5.0, "mean_absolute_difference_in_changes_between_members_as_percent_of_their_mean_size": 7.5}, "HSE06 against r²SCAN+rVV10": {"on_each_member's_sign": {"agree": 4, "disagree": 0}, "on_each_pair's_order": {"agree": 6, "disagree": 0}, "mean_difference": 0.713, "mean_absolute_difference_as_percent_of_the_mean_size": 32.6, "mean_absolute_difference_in_changes_between_members_as_percent_of_their_mean_size": 11.3}, "PBEsol against r²SCAN+rVV10": {"on_each_member's_sign": {"agree": 3, "disagree": 0}, "on_each_pair's_order": {"agree": 3, "disagree": 0}, "mean_difference": -0.403, "mean_absolute_difference_as_percent_of_the_mean_size": 16.9, "mean_absolute_difference_in_changes_between_members_as_percent_of_their_mean_size": 7.7}, "LDA against r²SCAN+rVV10": {"on_each_member's_sign": {"agree": 3, "disagree": 0}, "on_each_pair's_order": {"agree": 3, "disagree": 0}, "mean_difference": -0.423, "mean_absolute_difference_as_percent_of_the_mean_size": 17.7, "mean_absolute_difference_in_changes_between_members_as_percent_of_their_mean_size": 10.1}}}, {"quantity": "the barrier to uniform reversal by the layered hexagonal structure, in meV per formula unit", "methods_and_checks": ["DFT, from structures that the learned potential PET-MAD proposed. Each semilocal functional has its own relaxations, and any other method is a single point on those of r²SCAN+rVV10. A barrier is its top over the starting state, so it leaves out the larger climb from any lower structure on the way. Barriers have no measured values. The nearest checks against measurements follow, for r²SCAN+rVV10. The steepest slope of a uniform reversal's energy against its polarisation, in stress-free cells, against alloy films' coercive fields: 4.0 times as large on 9 values (mark 50%). This missed our marks. In clamped AlScN it's 6 times. Films switch by nuclei and moving walls. That slope's relative changes, against those of coercive fields: the changes are 39% off; 12 of 14 go the right way. This met our marks."], "members": [{"member": "n = 0 (Al32Sc16N48)", "r²SCAN+rVV10": 81.8, "r²SCAN": 91.2, "PBEsol": 52.7, "LDA": 46.0, "HSE06": 80.3}, {"member": "n = 1 (Al29Sc16Mg3N47)", "r²SCAN+rVV10": 75.6, "r²SCAN": 83.9, "PBEsol": 50.3, "LDA": 44.5, "HSE06": 76.0}, {"member": "n = 2 (Al26Sc16Mg6N46)", "note": "Its own record lists a doubt. In PBEsol, the reversed state of the route by the layered hexagonal structure had 1 of its 24 columns turn back. In LDA, the reversed state of the route by the layered hexagonal structure had 1 of its 24 columns turn back. The free path reaches the same state as the route by the layered hexagonal structure over a lower top whose rows are also in step, so that band's barrier may be only an upper bound. The rest of the free path needn't be uniform, though.", "r²SCAN": 29.2, "HSE06": 24.0}, {"member": "n = 3 (Al23Sc16Mg9N45)", "note": "No value, as the reversed state flattened into the non-polar layered structure."}]}, {"quantity": "the barrier on the lowest free path found, in meV per formula unit", "methods_and_checks": ["DFT, from structures that the learned potential PET-MAD proposed. Each semilocal functional has its own relaxations, and any other method is a single point on those of r²SCAN+rVV10. A barrier is its top over the starting state, so it leaves out the larger climb from any lower structure on the way. On a free path the rows of atoms needn't reverse in step, so its barrier depends on the cell's size. The main method is r²SCAN+rVV10. The other methods have only the saddle that is highest in the main one. Barriers have no measured values. The nearest checks against measurements follow, for r²SCAN+rVV10. The steepest slope of a uniform reversal's energy against its polarisation, in stress-free cells, against alloy films' coercive fields: 4.0 times as large on 9 values (mark 50%). This missed our marks. In clamped AlScN it's 6 times. Films switch by nuclei and moving walls. That slope's relative changes, against those of coercive fields: the changes are 39% off; 12 of 14 go the right way. This met our marks."], "members": [{"member": "n = 0 (Al32Sc16N48)", "r²SCAN+rVV10": 60.0, "r²SCAN": 58.1, "PBEsol": 56.9, "HSE06": 56.9}, {"member": "n = 1 (Al29Sc16Mg3N47)", "note": "Its own record lists a doubt. In LDA no saddle was found near the free path's top, so it has no value there.", "r²SCAN+rVV10": 59.6, "r²SCAN": 70.0, "PBEsol": 36.8, "HSE06": 59.3}, {"member": "n = 2 (Al26Sc16Mg6N46)", "note": "Its rows are in step at its top. Its own record lists a doubt. In PBEsol and LDA no saddle was found near the free path's top, so it has no value there.", "r²SCAN+rVV10": 15.0, "r²SCAN": 16.2, "HSE06": 15.0}, {"member": "n = 3 (Al23Sc16Mg9N45)", "note": "No value, for a reason that its own record gives."}]}, {"quantity": "the polarisation that reverses by the layered hexagonal structure, in μC/cm²", "methods_and_checks": ["DFT, from structures that the learned potential PET-MAD proposed. Each semilocal functional has its own relaxations, and any other method is a single point on those of r²SCAN+rVV10. The nearest checks against measurements follow, for r²SCAN+rVV10. The polarisation, against the remanent one of AlScN, AlBN, AlYN, AlGdN, GaScN and ZnMgO films: 7% off on 15 values (mark 10%); the changes are 37% off; 6 of 6 go the right way. This met our marks."], "members": [{"member": "n = 0 (Al32Sc16N48)", "r²SCAN+rVV10": 110.5, "r²SCAN": 111.3, "PBEsol": 108.4, "LDA": 108.6}, {"member": "n = 1 (Al29Sc16Mg3N47)", "r²SCAN+rVV10": 103.2, "r²SCAN": 104.3, "PBEsol": 100.8, "LDA": 100.3}, {"member": "n = 2 (Al26Sc16Mg6N46)", "note": "Its own record lists a doubt. In PBEsol, the reversed state of the route by the layered hexagonal structure had 1 of its 24 columns turn back. In LDA, the reversed state of the route by the layered hexagonal structure had 1 of its 24 columns turn back.", "r²SCAN+rVV10": 80.8, "r²SCAN": 83.6}, {"member": "n = 3 (Al23Sc16Mg9N45)", "note": "No value, as the reversed state flattened into the non-polar layered structure."}], "agreement": {"margin": 0.3, "all methods": {"on_each_member's_sign": {"agree": 3, "disagree": 0}, "on_each_pair's_order": {"agree": 3, "disagree": 0}}, "r²SCAN against r²SCAN+rVV10": {"on_each_member's_sign": {"agree": 3, "disagree": 0}, "on_each_pair's_order": {"agree": 3, "disagree": 0}, "mean_difference": 1.57, "mean_absolute_difference_as_percent_of_the_mean_size": 1.6, "mean_absolute_difference_in_changes_between_members_as_percent_of_their_mean_size": 6.7}, "PBEsol against r²SCAN+rVV10": {"on_each_member's_sign": {"agree": 2, "disagree": 0}, "on_each_pair's_order": {"agree": 1, "disagree": 0}, "mean_difference": -2.25, "mean_absolute_difference_as_percent_of_the_mean_size": 2.1, "mean_absolute_difference_in_changes_between_members_as_percent_of_their_mean_size": 4.1}, "LDA against r²SCAN+rVV10": {"on_each_member's_sign": {"agree": 2, "disagree": 0}, "on_each_pair's_order": {"agree": 1, "disagree": 0}, "mean_difference": -2.4, "mean_absolute_difference_as_percent_of_the_mean_size": 2.2, "mean_absolute_difference_in_changes_between_members_as_percent_of_their_mean_size": 13.7}}}]}